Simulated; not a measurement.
{"subject": "Diffusion of one Ag adatom on Au(111) under 1.5% of biaxial tension", "series": ["Adatoms on Au(111) under 1.5% of biaxial tension, in which the adatom changes", "Ag adatoms on Au(111), under strain, in which the biaxial strain changes"], "substrate": "The cell has Au₆₄ and one adatom, in 11.77 × 11.77 Å at 60°, and is 22.6 Å high. It was cut from the fcc crystal (a = 4.101 Å in r²SCAN+rVV10), with close-packed rows along x, and its lowest 32 atoms are held. The clean slab was relaxed in each semilocal method, also from one random shake, which found nothing lower by over 0.02 eV. No other reconstruction was tried, whatever the real face does.", "method": {"r²SCAN+rVV10": "Plane-wave PAW in the DFT code, with a cutoff of 450 eV (the middle of a smooth one), 3 × 3 k-points centred on Γ, Gaussian smearing of 0.15 eV extrapolated to zero, and a dipole correction. Sites and saddles were run without spin, unless a test of each found a lower magnetic state. Each site and saddle is converged to 0.03 eV/Å on DFT's own forces, and each saddle's DFT curvature along its path is negative or nearly zero, unless a doubt says otherwise. Forces had an SCF tolerance of 1e-6 eV an atom, which is looser than the default. Each energy had the default, and the program's search for lower electronic states.", "PBEsol": "Converged in the same way at its own lattice constant (-0.4%), with a cutoff of 420 eV. Its points began at r²SCAN+rVV10's, and it had no search of its own for other sites or paths.", "RPBE": "Converged in the same way at its own lattice constant (+2.4%), with a cutoff of 420 eV. Its points began at r²SCAN+rVV10's, and it had no search of its own for other sites or paths.", "search": "The learned potential PET-MAD-S v1.6.0, corrected to this case's 9 r²SCAN+rVV10 points, proposed the structures. From 6 unlike places it found 2 sites and traced 1 path between sites, and 4 exchanges with one surface atom, of which DFT followed the lowest if it came within about 0.6 eV of the hops. Every energy here is DFT's, but which sites a saddle joins, and the stability of each point in other directions, rest on that corrected potential. An exchange that DFT didn't follow can still end far below the adatom's lowest site.", "left_out": "The energies have no zero-point or thermal part, and no spin–orbit coupling. The cell is neutral, and the surface has no defects but those named."}, "known_errors": ["No measurement on a strained, capped, alloyed or partly covered metal was compared. Against 87 measured barriers on flat faces, mostly of metals, r²SCAN+rVV10's median error is 26% (0.08 eV), more often too high than too low, which misses our mark of 20%. Between cases that share an adatom or a substrate and differ by over 0.1 eV, it has the right order in 169 of 186 pairs, with a mean error of 47% of the mean difference. The measurements have errors too, and those of different laboratories sometimes differ severalfold. On the 67 that all three have, the median errors are 25% in r²SCAN+rVV10, 26% in PBEsol and 19% in RPBE.", "Against 26 measured adsorption energies of metal atoms, nearly all on metals, r²SCAN+rVV10's median error is 26% (0.53 eV; always guessing the measured median gives 15%), and it binds too strongly in 21. That misses our mark of 10%.", "A harder search from other starts, begun on another potential, was made for 24 random cases of this sort. It changed none of 31 barriers by over 0.03 eV, and 2 more had a value in only one of the searches. Rearranged structures are only met by chance, and it met one over 0.1 eV below the usual search's lowest in 1 of those cases. In one its lowest site was 1.6 eV (20%) higher.", "In 15 random cases on flat metals, two more layers with a finer k-mesh and more vacuum changed barriers by a mean of 0.01 eV (2% of their mean size) and at most 0.03 eV, and adsorption energies by a mean of 0.04 eV (1% or less of their mean size) and at most 0.14 eV. In 1 case the larger cell gave no barrier. In one more the two cells' lowest sites were unlike structures, 2.8 eV apart.", "In 11 random cases on flat metals, a wider cell changed barriers by a mean of 0.01 eV (3% of their mean size) and at most 0.07 eV, and adsorption energies by a mean of 0.04 eV (1% of their mean size) and at most 0.11 eV. In one more the two cells' lowest sites were unlike structures, 1.1 eV apart."], "meanings": "An adsorption energy is from the clean slab and the free atom, and is negative where the atom binds. A barrier for hopping is the highest saddle on the lowest route that was found from the adatom's lowest site to a copy of it, less that site's energy. A structure counts as rearranged, and not as a site, if an atom of the slab has left its place, or if the adatom lies over 2 Å below where it would touch the slab from above (by covalent radii).", "energies_eV": {"barrier for hopping, in the easiest direction": {"r²SCAN+rVV10": 0.092, "PBEsol": 0.105, "RPBE": 0.079}, "adsorption energy": {"r²SCAN+rVV10": -2.616, "PBEsol": -2.514, "RPBE": -1.691}}, "agreement_between_methods": ["The barrier for hopping spans 0.026 eV among these 3 methods, or 28% of their mean size.", "The adsorption energy spans 0.925 eV among these 3 methods, or 41% of their mean size.", "They agree on the sign of each energy that more than one of them gives."], "rates_per_second": {"about": "At 25, 100, 250 and 400 °C, for crossing one copy of that saddle from the site that its barrier counts from, by transition-state theory with no tunnelling or recrossing. Every method takes r²SCAN+rVV10's prefactors, which treat the adatom alone, on a held slab, as a quantum harmonic oscillator. The prefactors haven't been checked against measurements, and an error of 0.1 eV in a barrier changes a rate 49-fold at 25 °C and 5.6-fold at 400 °C.", "hopping, in the easiest direction": {"prefactor": "1.7e12, 1.7e12, 1.7e12, 1.7e12 (from vibrations of 2.2, 2.3 and 4.0 THz at the site, and 3.0 and 4.0 THz across the saddle)", "note": "The barrier is under 3 kT from 100 °C in r²SCAN+rVV10 and RPBE, and from 250 °C in PBEsol. The motion is then no longer by separate hops, and the rate is only a scale.", "r²SCAN+rVV10": "4.7e10, 9.7e10, 2.2e11, 3.5e11", "PBEsol": "2.9e10, 6.5e10, 1.7e11, 2.8e11", "RPBE": "7.9e10, 1.5e11, 2.9e11, 4.4e11", "fastest_over_slowest": "2.8, 2.2, 1.8, 1.6"}}, "routes_in_r²SCAN+rVV10": {"barrier for hopping, in the easiest direction": "Routes of this height span the whole plane. On the corrected potential one of them has 2 moves, of 1.7 and 1.7 Å, and advances by (1.5, 2.5) Å."}, "sites_and_saddles_in_r²SCAN+rVV10": {"lowest site": {"place": "an fcc hollow (above no atom of the second layer)", "nearest_neighbours_A": "3 Au at 2.70", "height_over_the_clean_slab's_outermost_atom_A": 2.0, "most_displaced_atom_of_the_slab": "Au, by 0.12 Å", "adatom's_Bader_charge_e": 0.24, "adatom's_Hirshfeld_moment_muB": 0.0, "change_in_the_work_function_eV": -0.45, "atoms_around_the_adatom_A": "Ag 0.00 0.00 0.00; Au 1.57 -0.91 -1.99; Au 0.00 1.82 -1.99; Au -1.58 -0.91 -1.99; Au 2.94 1.70 -2.00; Au 0.00 -3.40 -2.00; Au -2.95 1.70 -2.00"}, "saddle of the hop": {"energy_over_the_lowest_site_eV": 0.092, "place": "a bridge", "nearest_neighbours_A": "2 Au at 2.65, 1 Au at 3.05, 1 Au at 3.14", "height_over_the_clean_slab's_outermost_atom_A": 2.0, "most_displaced_atom_of_the_slab": "Au, by 0.21 Å", "adatom's_Bader_charge_e": 0.25, "adatom's_Hirshfeld_moment_muB": 0.0, "change_in_the_work_function_eV": -0.45, "adatom's_rough_share_of_the_motion_along_the_path": 0.94, "atoms_around_the_adatom_A": "Ag 0.00 0.00 0.00; Au -1.67 0.05 -2.05; Au 1.67 0.05 -2.05; Au 0.00 -2.39 -1.90; Au 0.00 2.50 -1.90; Au 0.00 -0.77 -4.30; Au -2.98 -2.53 -1.99; Au 2.98 -2.53 -1.99"}, "other site 1": {"energy_over_the_lowest_site_eV": 0.024, "place": "an hcp hollow (above an atom of the second layer)", "nearest_neighbours_A": "3 Au at 2.71", "height_over_the_clean_slab's_outermost_atom_A": 2.04, "most_displaced_atom_of_the_slab": "Au, by 0.09 Å", "adatom's_Bader_charge_e": 0.24, "adatom's_Hirshfeld_moment_muB": 0.0, "change_in_the_work_function_eV": -0.46, "atoms_around_the_adatom_A": "Ag 0.00 0.00 0.00; Au 0.00 -1.79 -2.03; Au -1.55 0.89 -2.03; Au 1.55 0.90 -2.03; Au 0.00 3.41 -2.03; Au 2.95 -1.71 -2.03; Au -2.95 -1.71 -2.03"}}, "clean_surface": {"work_function_eV": {"r²SCAN+rVV10": 5.15, "PBEsol": 5.2, "RPBE": 4.91}, "top_layer's_d_band_centre_from_the_Fermi_level_eV": {"r²SCAN+rVV10": {"Au": -3.66}}}, "free_atom": {"moment_muB": {"r²SCAN+rVV10": 1.0, "PBEsol": 1.0, "RPBE": 1.0}}, "run_times": ["r²SCAN+rVV10 relaxation of a bulk metal in the DFT code (1 atoms): 8 s on 8 vCPUs (AMD EPYC).", "r²SCAN+rVV10 relaxation of a clean slab (64 atoms): 347 s on 16 vCPUs (AMD EPYC).", "search for sites and paths on the learned potential PET-MAD-S v1.6.0 (65 atoms): 160 s on 8 vCPUs (Intel Xeon).", "r²SCAN+rVV10 single points that steer the search in the DFT code, 2 runs (65 atoms): 9 to 16 s each on one H100.", "search for sites and paths on the learned potential PET-MAD-S v1.6.0, corrected to the DFT points so far, 2 runs (65 atoms): 119 to 165 s each on 8 vCPUs (AMD EPYC, Intel Xeon).", "r²SCAN+rVV10 points that settle a minimum, and its search for lower states, in the DFT code, 2 runs (65 atoms): 36 to 38 s each on one H100.", "r²SCAN+rVV10 points that settle a saddle, and its search for lower states, in the DFT code (65 atoms): 44 s on one H100.", "r²SCAN+rVV10 single point of a clean slab, with the search for lower states, in the DFT code (64 atoms): 704 s on 16 vCPUs (Intel Xeon).", "r²SCAN+rVV10 states of a free atom in the DFT code (1 atoms): 28 s on 8 vCPUs (AMD EPYC).", "r²SCAN+rVV10 single points for the adatom's vibrations in the DFT code, 2 runs (65 atoms): 21 to 22 s each on one H100.", "PBEsol relaxation of a bulk metal in the DFT code (1 atoms): 7 s on 8 vCPUs (AMD EPYC).", "PBEsol relaxation of a clean slab, 2 runs (64 atoms): 46 to 258 s each on 16 vCPUs (AMD EPYC, Intel Xeon).", "PBEsol single point of a clean slab, with the search for lower states, in the DFT code (64 atoms): 450 s on 16 vCPUs (Intel Xeon).", "PBEsol states of a free atom in the DFT code (1 atoms): 9 s on 8 vCPUs (AMD EPYC).", "PBEsol points that settle a minimum, and its search for lower states, in the DFT code, 2 runs (65 atoms): 25 to 28 s each on one H100.", "PBEsol points that settle a saddle, and its search for lower states, in the DFT code (65 atoms): 29 s on one H100.", "RPBE relaxation of a bulk metal in the DFT code (1 atoms): 7 s on 8 vCPUs (AMD EPYC).", "RPBE relaxation of a clean slab, 2 runs (64 atoms): 29 to 276 s each on 16 vCPUs (AMD EPYC).", "RPBE single point of a clean slab, with the search for lower states, in the DFT code (64 atoms): 349 s on 16 vCPUs (AMD EPYC).", "RPBE states of a free atom in the DFT code (1 atoms): 10 s on 8 vCPUs (AMD EPYC).", "RPBE points that settle a minimum, and its search for lower states, in the DFT code, 2 runs (65 atoms): 26 to 29 s each on one H100.", "RPBE points that settle a saddle, and its search for lower states, in the DFT code (65 atoms): 30 s on one H100."]}